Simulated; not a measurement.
{"formula": "Rb5PdPoO2", "space_group": "P4/mmm", "property": "refractive index and optical absorption", "method": {"name": "r²SCAN+rVV10 by independent particles, moved to HSE06's gap, without excitons, local fields, phonons or spin–orbit coupling", "program": "dft", "known_error": "We have no test on magnets, and in our tests on 54 other crystals with direct gaps over 1.2 eV, it missed the refractive index measured below the gap by 3% on average."}, "notes": ["Spin–orbit coupling, which is left out, may change the gap and this spectrum.", "The onsets share the error of HSE06's gap. In our one test on a magnet of a 4d or 5d metal HSE06's gap was about 2 eV wider than the measured one, and in 44 magnetic insulators of 3d metals it missed by 0.7 eV on average.", "The remaining notes are on the crystal's structure and ground state.", "Nearly all the compounds of Po from which the hull is built are copies of like elements' compounds, so a missing competing phase is likelier than usual.", "Without spin–orbit coupling, the gap in r²SCAN+rVV10 of a compound of Pb, Bi or Po can be far wider than the real one, as it is in PbTe and Bi₂Te₃.", "r²SCAN+rVV10 can choose the wrong magnetic order, or give one to a crystal that really has none."], "caution": "Some of these results are doubtful; see the notes after them.", "structure": {"cell": {"a": 5.642, "c": 9.46}, "sites": [["Rb", "1a", 0, 0, 0], ["Rb", "4i", 0, 0.5, 0.2735], ["Pd", "1b", 0, 0, 0.5], ["Po", "1c", 0.5, 0.5, 0], ["O", "2g", 0, 0, 0.2955]], "relaxed_in": "r²SCAN+rVV10", "starting_structure": "a guess, made by putting other elements into another crystal's structure, with its cell estimated from like compounds, by learned potentials and a fit to DFT's volumes"}, "values": {"refractive_index_at_long_wavelengths": 1.89, "electronic_permittivity": 3.58, "refractive_index_at_589_nm": 1.99, "refractive_index_at_589_nm_by_polarisation": {"across c": 1.93, "along c": 2.1}, "birefringence_at_long_wavelengths": 0.126, "birefringence_at_589_nm": 0.179, "abbe_number": null, "onset_of_direct_absorption_at_1_per_μm_eV": 2.82, "onset_above_band_gap_eV": 1.09, "onset_of_direct_absorption_at_10_per_μm_eV": 2.87, "direct_absorption_at_589_nm_per_μm": 0.034, "efficiency_of_an_ideal_solar_cell_0.5_μm_thick_by_direct_absorption_percent": 4.0}, "ground_state": {"method": "r²SCAN+rVV10", "program": "dft", "energy_above_hull_meV_per_atom": 15, "magnetic_order": "antiferromagnetic"}, "notes_on_the_results": {"notes": ["Every transition is moved up by 1.48 eV, which makes the least direct gap 1.78 eV, as in HSE06. The band gap in HSE06 is 1.74 eV, and without phonons nothing is absorbed between the two.", "The transition across r²SCAN+rVV10's least direct gap is forbidden or nearly so: its Kane energy 2|p|²/m is under 0.01 eV. No transition at that point up to 3.0 eV higher has a mean Kane energy of 1 eV.", "Direct absorption that is under 1 per μm, but can still matter in a thick piece, begins at the least direct gap of 1.78 eV.", "Some polarisation reaches 1 per μm at 2.82 eV, and each has done so by 3.13 eV. But they don't all reach it at once until 3.76 eV. By axis, it is first reached at 2.82 eV across c and 2.83 eV along c.", "Up to 9 eV, the mean ε₂, smoothed by 0.1 eV, has peaks of 0.43 at 2.9 eV, 4.1 at 3.9 eV and 4.1 at 6.6 eV.", "Light of 589 nm lies above the direct gap, so the index there is the real part of a complex one, which we haven't tested and which can change fast with the wavelength. The mean index rises by 0.1048 from 656 to 486 nm, for an Abbe number of 9.5, which doesn't count, since the crystal absorbs at or near those wavelengths.", "Sunlight (AM1.5G) offers 21.4 mA/cm² above the band gap of 1.74 eV, of which a film 500 nm thick on a mirror, with no reflection at its front, absorbs 3.1. With only the radiative loss of a perfect absorber with that gap, a film's efficiency would be 4.0%. That is as uncertain as the absorption near the edge.", "The shift exceeds the gap that it corrects, so the strength of the absorption near the edge is uncertain. Where that absorption is strong, the index is uncertain too, even at long wavelengths. In a magnet one shift for all transitions is crude, and those within an ion's own shell, which colour many such crystals, are missing. Its magnetic order, with its orbitals, has less symmetry than the given structure, and so adds to any difference between polarisations. Domains, or warmth, would average that part out. With Po, spin–orbit coupling could lower the edge by anything from almost nothing to about 1.2 eV, and no value from this spectrum is corrected for that. If p, d or f levels of Po form a band edge, spin–orbit coupling mixes them, which can brighten a weak or forbidden transition, though not one that parity forbids, and can shrink the spread between polarisations.", "The order of its spins splits polarisations that the given structure makes alike, so the spread of the onsets is unsure, and the birefringence may owe something to that order.", "HSE06 can hold up moments and open a false gap in a compound of a 4d or 5d metal that is really a metal, as many ruthenates and molybdates are.", "The remaining notes are on the crystal's structure and ground state.", "In its magnetic order, a distortion strains the crystal by up to 0.4% and shifts atoms by up to 0.04 Å, which is averaged out in the structure that is given."]}, "run_times": {"this_property": ["HSE06 single point with band energies (18 atoms, 12 k-points, bands at 3 k-points, spin-polarised): 62 s on 16 vCPUs (Intel Xeon).", "r²SCAN+rVV10 single point with independent-particle optics, 2 runs (18 atoms, 64 k-points, spin-polarised): 26 s (1 k-point for the optics, 34 empty bands) and 9.6 min (114 empty bands, k·p interpolation between the k-points) on 16 vCPUs (AMD EPYC).", "Together these used 2.9 vCPU-hours."]}}